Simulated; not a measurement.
{"formula": "Al4CO4", "space_group": "Cmc2_1", "property": "Seebeck coefficient against doping and temperature", "of": {"carriers": "holes"}, "method": {"name": "Boltzmann equation at a constant relaxation time, on r²SCAN's bands with spin–orbit coupling", "program": "The DFT code and BoltzTraP2 26.3.1", "known_error": "In our only tests with gaps over 1 eV in r²SCAN, on three oxides and TiCoSb, whose gaps reach 2.2 eV, it fell short of all 14 measured coefficients, typically by a third. Our checks add no k-points between the lines that a note describes, so a value can occasionally be off by several times what they show, above all where many bands cross near an edge, as in a supercell."}, "notes": ["Each mass is that of one parabolic band with as many holes and the same conductivity or Seebeck coefficient.", "The values without an axis are for grains of all orientations side by side.", "While one sign of carrier conducts, the coefficient depends on how the relaxation time changes with energy, and not on its length. The second set of values has scattering in proportion to the density of states, which in doped crystals missed measurements by more, nearly always falling short, and sometimes had the wrong sign.", "Doping only moves the Fermi level in the static crystal's bands, which is crude at 10²¹ per cm³. Phonon drag and polarons are left out, and whether the crystal can be so doped or so heated isn't calculated.", "The remaining notes are on the crystal's structure and ground state.", "The gap in r²SCAN is typically 20 to 30% too narrow, by our tests."], "caution": "Some of these results are doubtful; see the notes after them.", "structure": {"cell": {"a": 5.737, "b": 8.538, "c": 9.095}, "sites": [["Al", "4a", 0, 0.0619, 0], ["Al", "4a", 0, 0.3986, 0.0804], ["Al", "8b", 0.2288, 0.3359, 0.7904], ["C", "4a", 0, 0.1952, 0.1747], ["O", "4a", 0, 0.1952, 0.8448], ["O", "4a", 0, 0.4419, 0.7008], ["O", "8b", 0.2449, 0.0652, 0.4661]], "relaxed_in": "r²SCAN", "starting_structure": "a measured one from the Crystallography Open Database"}, "values": {"net_doping_per_cm3": [1e+18, 1e+19, 1e+20, 1e+21], "seebeck_coefficient_microvolt_per_K": {"300 K": [818, 620, 421, 221], "600 K": [858, 659, 461, 261], "900 K": [886, 687, 489, 290]}, "seebeck_coefficient_with_scattering_by_density_of_states_microvolt_per_K": {"300 K": [812, 613, 415, 218], "600 K": [864, 665, 467, 268], "900 K": [903, 704, 506, 308]}, "seebeck_coefficient_by_axis_microvolt_per_K": {"a": {"300 K": [823, 624, 426, 226], "600 K": [854, 656, 457, 257], "900 K": [877, 678, 480, 280]}, "b": {"300 K": [831, 633, 434, 235], "600 K": [869, 671, 472, 272], "900 K": [894, 696, 497, 298]}, "c": {"300 K": [800, 602, 404, 204], "600 K": [856, 658, 460, 262], "900 K": [897, 699, 500, 303]}}, "conductivity_over_relaxation_time_1e18_per_ohm_m_s": {"300 K": [0.0031, 0.031, 0.31, 3.0], "600 K": [0.0022, 0.022, 0.21, 2.1], "900 K": [0.0017, 0.017, 0.17, 1.6]}, "conductivity_over_relaxation_time_by_axis_1e18_per_ohm_m_s": {"a": {"300 K": [0.0051, 0.051, 0.51, 4.9], "600 K": [0.0035, 0.035, 0.35, 3.4], "900 K": [0.0027, 0.027, 0.26, 2.6]}, "b": {"300 K": [0.0017, 0.017, 0.17, 1.6], "600 K": [0.0013, 0.013, 0.13, 1.2], "900 K": [0.001, 0.01, 0.1, 1.0]}, "c": {"300 K": [0.0027, 0.027, 0.26, 2.4], "600 K": [0.0017, 0.017, 0.17, 1.6], "900 K": [0.0013, 0.013, 0.13, 1.3]}}, "fermi_level_below_the_valence_band_top_eV": {"300 K": [-0.2, -0.14, -0.08, -0.01], "600 K": [-0.44, -0.32, -0.2, -0.08], "900 K": [-0.69, -0.51, -0.33, -0.15]}, "conductivity_mass_in_electron_masses": {"300 K": [9.0, 9.0, 9.0, 9.4], "600 K": [13, 13, 13, 14], "900 K": [17, 17, 17, 17]}, "seebeck_mass_in_electron_masses": {"300 K": [12, 12, 12, 12], "600 K": [8.4, 8.4, 8.4, 8.0], "900 K": [6.9, 6.9, 6.9, 6.7]}, "highest_power_factor_over_relaxation_time_1e10_W_per_m_K2_s": {"300 K": 15, "600 K": 14, "900 K": 14}, "doping_at_that_power_factor_per_cm3": {"300 K": 1e+21, "600 K": 1e+21, "900 K": 1e+21}, "seebeck_coefficient_at_that_power_factor_microvolt_per_K": {"300 K": 221, "600 K": 261, "900 K": 290}, "gap_of_these_bands_eV": 4.34}, "ground_state": {"method": "r²SCAN", "program": "dft", "energy_above_hull_meV_per_atom": 0, "magnetic_order": "none"}, "notes_on_the_results": {"notes": ["The holes are so heavy that they may hop rather than move in bands, which the calculation assumes.", "The bands have a gap of 4.34 eV, against a gap of 4.34 eV without spin–orbit coupling.", "Within 0.3 eV of their top, the valence bands have maxima at a point near k = (0.63, 0.01, 0.5) (2 valleys), at the zone-boundary point k = (0.5, 0.5, 0) (one valley, 0.01 eV lower), at the zone-boundary point k = (0.5, 0.5, 0) (2 valleys, 0.17 eV lower) and at a point near k = (0, 0.6, 0.5) (2 valleys, shared by 3 bands of one spin, 0.17 eV lower). Here k is in the reciprocal axes of the conventional cell. Valleys with a barrier of under 15 meV between them count as one. Where the coupling parts the spins, a valley that is named for a point may lie beside it. Where two bands cross, the interpolation can make the crossing look like a valley.", "The sums count the calculated bands' states within 1.2 eV of the band edges, with BoltzTraP2's limit on the Fermi function's argument (fd._FD_XMAX) set to 60. For the second set, our script finds the mean squared velocity at each energy in bins of 0.005 meV, on up to eight randomly shifted k-meshes.", "BoltzTraP2 interpolated the bands from 365 k-points that symmetry leaves distinct, and misses further points near the edges by about 1 meV. The crystal's lattice planes lie up to 9.1 Å apart, so each k-point near a band edge was put on a line of 12 across the zone, at right angles to those planes. As a check, the sums were repeated with lines of half as many, and with a Fourier series that is smoother from one line to the next, each time with other random shifts. That changes the given tables of Seebeck coefficients and conductivities by 3% or less, with a coefficient's size taken as at least 86 μV/K and at most 500.", "The highest power factor is sought among the dopings of 10¹⁷ to 10²¹ per cm³ that give the coefficient the carriers' own sign, and leave the Fermi level within 0.5 eV of the gap. At 300, 600 and 900 K it is still rising at one of those limits."]}, "run_times": {"this_property": ["r²SCAN+SOC single point with band energies, 5 runs (18 atoms, 48 k-points): from 18 s (bands at 29 k-points) to 2.6 min (bands at 129 k-points) on 16 vCPUs, summing to 7.6 min.", "BoltzTraP2, band interpolation and Boltzmann transport, 3 runs (18 atoms, 16 bands): from 19 s (365 irreducible k-points) to 21 s (239 irreducible k-points) on 4 vCPUs (AMD EPYC), summing to 60 s.", "BoltzTraP2, band interpolation and search for valleys (18 atoms, 16 bands, 113 irreducible k-points): 3 s on 4 vCPUs (AMD EPYC).", "Together these used 2.1 vCPU-hours."]}}